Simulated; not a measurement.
{"formula": "C8H14O10S2", "space_group": "P2_1", "property": "orbital make-up of the electronic states", "method": {"name": "r²SCAN+rVV10, with Löwdin's projections of the states", "program": "our DFT code", "known_error": "In our tests on 61 crystals, our DFT code and VASP agreed within 0.05 eV on a centre and 1 point on a share nine times in ten, but another choice of orbitals often changes a share by 10 to 60% of itself, and typically moves a centre by 0.1 eV, or by 0.3 for an early metal's d and 0.7 for a metal's p."}, "notes": ["Our DFT code projects the states on free atoms' orbitals, made orthogonal by Löwdin's method, and our own script averages over energy, so counts and shares are approximate.", "A shell's centre is the mean energy of the middle 80% of its filled states, over all its element's atoms, and its marks are the means around their 10% and 90% points. Its count includes its share of the bonds, so a formally empty shell has one too.", "What a shell has below the lowest energy that is counted, as in the 2s bands of N, O and F, is left out, so its count can be short.", "Energies are from the valence-band top, and states are counted down to −12 eV. A shell may have gaps between its marks, so its centre is a mean and needn't be a level. Weight in a distant band can pull a mark far out, and the centre too.", "The shares of the highest filled and the lowest empty state are means over any states that are degenerate with them. Those within 0.3 eV can differ, since a flatter band nearby can outweigh that state.", "The rest of the states lies in shells that aren't named, such as most elements' outer s, or in no orbital, as between the atoms.", "The remaining notes are on the crystal's structure and ground state.", "In a crystal of molecules, the gap in r²SCAN+rVV10 was typically 35 to 45% narrower than by G₀W₀ in our tests."], "values": {"filled_shells": {"C 2p": {"electrons_per_atom": 2.7, "centre_eV": -5.13, "lower_mark_eV": -8.7, "upper_mark_eV": -1.7}, "H 1s": {"electrons_per_atom": 0.6, "centre_eV": -5.23, "lower_mark_eV": -9.1, "upper_mark_eV": -2.0}, "O 2p": {"electrons_per_atom": 4.6, "centre_eV": -3.51, "lower_mark_eV": -7.7, "upper_mark_eV": -1.1}, "S 3p": {"electrons_per_atom": 1.4, "centre_eV": -6.6, "lower_mark_eV": -8.8, "upper_mark_eV": -3.9}}, "shares_within_0.3_eV_of_the_valence_band_top_percent": {"O 2p": 77, "C 2p": 17, "H 1s": 3, "the rest": 3}, "shares_within_0.3_eV_of_the_conduction_band_bottom_percent": {"C 2p": 50, "O 2p": 33, "H 1s": 7, "S 3p": 1, "the rest": 9}, "shares_of_the_highest_filled_state_percent": {"O 2p": 74, "C 2p": 19, "H 1s": 4, "the rest": 2}, "shares_of_the_lowest_empty_state_percent": {"C 2p": 50, "O 2p": 33, "H 1s": 8, "S 3p": 1, "the rest": 8}}, "structure": {"cell": {"a": 10.111, "b": 5.165, "c": 11.933, "beta": 93.94}, "sites": [["C", "2a", 0.1245, 0, 0.065], ["C", "2a", 0.1378, 0.4143, 0.3643], ["C", "2a", 0.1603, 0.7751, 0.1431], ["C", "2a", 0.2612, 0.6488, 0.7926], ["C", "2a", 0.2776, 0.5627, 0.9137], ["C", "2a", 0.3019, 0.7916, 0.9937], ["C", "2a", 0.3035, 0.7156, 0.1177], ["C", "2a", 0.315, 0.9647, 0.5642], ["H", "2a", 0.0779, 0.2957, 0.4166], ["H", "2a", 0.0934, 0.6144, 0.1189], ["H", "2a", 0.1549, 0.3126, 0.2867], ["H", "2a", 0.1857, 0.4628, 0.931], ["H", "2a", 0.2314, 0.4693, 0.4084], ["H", "2a", 0.1724, 0.7661, 0.7769], ["H", "2a", 0.2212, 0.8618, 0.5659], ["H", "2a", 0.2599, 0.4797, 0.738], ["H", "2a", 0.3065, 0.1631, 0.5935], ["H", "2a", 0.3315, 0.5131, 0.1307], ["H", "2a", 0.3512, 0.9608, 0.4803], ["H", "2a", 0.3934, 0.8898, 0.9757], ["H", "2a", 0.4172, 0.7985, 0.2517], ["H", "2a", 0.4565, 0.4289, 0.8886], ["O", "2a", 0.0455, 0.1705, 0.0785], ["O", "2a", 0.0386, 0.8552, 0.428], ["O", "2a", 0.0705, 0.1365, 0.7377], ["O", "2a", 0.148, 0.8514, 0.2569], ["O", "2a", 0.1973, 0.9858, 0.9767], ["O", "2a", 0.3827, 0.3859, 0.934], ["O", "2a", 0.3761, 0.8117, 0.7716], ["O", "2a", 0.3916, 0.8827, 0.1807], ["O", "2a", 0.4473, 0.4619, 0.3337], ["O", "2a", 0.4465, 0.5425, 0.6155], ["S", "2a", 0.048, 0.6957, 0.3306], ["S", "2a", 0.4348, 0.8064, 0.6527]], "relaxed_in": "r²SCAN+rVV10", "starting_structure": "a measured one from the Crystallography Open Database"}, "ground_state": {"method": "r²SCAN+rVV10", "program": "our DFT code", "energy_above_hull_meV_per_atom": 223, "magnetic_order": "none"}, "run_times": {"this_property": ["Our DFT code, r²SCAN+rVV10 single point with density of states (68 atoms, 45 k-points, 330-point k-mesh for the density of states): 5.0 min on 16 vCPUs (Intel Xeon)."]}}